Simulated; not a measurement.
{"formula": "Ti4MoTe4", "space_group": "I4/m", "property": "Bader charges", "method": {"name": "r²SCAN, with Bader's analysis of the density", "program": "our DFT code", "known_error": "In our tests on over 100 crystals, our DFT code's and VASP's mean charges of an element differed by 0.01 e in the median, and by about 0.3 e at most, in perchlorates, where our DFT code's match a calculation with all the electrons."}, "notes": ["A Bader charge is not an oxidation state: in a salt it's usually smaller, and in an alloy it also counts how the atoms share the space.", "Our own script averages the atoms' charges, and gives any maximum of the density on a bond between two like atoms of a non-metal or metalloid to those atoms.", "Electrons between the atoms, as in an electride, count as an atom's unless the density has a maximum there.", "The values leave out spin–orbit coupling."], "caution": "The crystal's structure or ground state is in some doubt; see the notes after the results.", "values": {"mean_charges_e": {"Ti": 1.16, "Mo": -0.51, "Te": -1.03}, "mean_basin_volumes_Å3": {"Ti": 12.0, "Mo": 18.9, "Te": 35.0}}, "structure": {"cell": {"a": 10.106, "c": 4.054}, "sites": [["Ti", "8h", 0.3311, 0.4018, 0], ["Mo", "2a", 0, 0, 0], ["Te", "8h", 0.0697, 0.2748, 0]], "relaxed_in": "r²SCAN", "starting_structure": "a calculated one, made by putting other elements into a structure from the Materials Project or the Crystallography Open Database and relaxing it with the learned potential PET-OMat"}, "ground_state": {"method": "r²SCAN", "program": "our DFT code", "energy_above_hull_meV_per_atom": 0, "magnetic_order": "antiferromagnetic"}, "notes_on_the_results": {"notes": ["The remaining notes are on the crystal's structure and ground state.", "Only some starts reach its moments, and DFT often gives such a metal moments that the real one lacks, so this one's may not be real."]}, "run_times": {"this_property": ["Our DFT code, r²SCAN single point with Bader charges (18 atoms, 245 k-points, spin-polarised): 2.1 min on 16 vCPUs (AMD EPYC)."]}}